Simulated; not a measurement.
{"formula": "NaP7", "space_group": "I4_1/acd", "property": "refractive index and optical absorption", "method": {"name": "r²SCAN by independent particles, moved to HSE06's gap, without excitons, local fields, phonons or spin–orbit coupling", "program": "dft", "known_error": "In our tests on 54 crystals with direct gaps over 1.2 eV, it missed the refractive index measured below the gap by 3% on average, while Abbe numbers were about a quarter too high, and absorption near the edge was often only half the measured."}, "notes": ["The onsets share the error of HSE06's gap. In our tests on 150 semiconductors to which it gave 1 to 4 eV, HSE06 missed the measured gap by 0.3 eV on average, and was up to about 1 eV too narrow in ionic ones.", "The remaining notes are on the crystal's structure and ground state.", "The gap in r²SCAN is typically 20 to 30% too narrow, by our tests."], "structure": {"origin_choice": 2, "cell": {"a": 14.336, "c": 14.903}, "sites": [["Na", "16f", 0.1154, 0.3654, 0.125], ["P", "16e", 0.4757, 0, 0.25], ["P", "32g", 0.0698, 0.0594, 0.3512], ["P", "32g", 0.0871, 0.0746, 0.0772], ["P", "32g", 0.1823, 0.0428, 0.9647]], "relaxed_in": "r²SCAN", "starting_structure": "a calculated one from the Materials Project"}, "values": {"refractive_index_at_long_wavelengths": 2.69, "electronic_permittivity": 7.22, "refractive_index_at_589_nm": 2.98, "refractive_index_at_589_nm_by_polarisation": {"across c": 2.81, "along c": 3.28}, "birefringence_at_long_wavelengths": 0.308, "birefringence_at_589_nm": 0.473, "abbe_number": null, "onset_of_direct_absorption_at_1_per_μm_eV": 2.58, "onset_above_band_gap_eV": 0.1, "onset_of_direct_absorption_at_10_per_μm_eV": 2.69, "direct_absorption_at_589_nm_per_μm": 0, "efficiency_of_an_ideal_solar_cell_0.5_μm_thick_by_direct_absorption_percent": 11.0}, "ground_state": {"method": "r²SCAN", "program": "dft", "energy_above_hull_meV_per_atom": 0, "magnetic_order": "none"}, "notes_on_the_results": {"notes": ["Every transition is moved up by 0.51 eV, which makes the least direct gap 2.48 eV, as in HSE06. That is also its band gap.", "The transition across r²SCAN's least direct gap, at Γ, is forbidden or nearly so: its Kane energy 2|p|²/m is under 0.01 eV. The first transition at that point whose mean Kane energy is 1 eV or more lies 0.29 eV higher.", "The polarisations' onsets lie close together: their spread, from where one reaches 1 per μm to where all do, is 0.07 eV.", "Up to 9 eV, the mean ε₂, smoothed by 0.1 eV, has a peak of 12 at 5.7 eV.", "The mean index rises by 0.4392 from 656 to 486 nm, for an Abbe number of 4.5, which doesn't count, since the crystal absorbs at or near those wavelengths.", "Sunlight (AM1.5G) offers 6.4 mA/cm² above the band gap of 2.48 eV, of which a film 500 nm thick on a mirror, with no reflection at its front, absorbs 5.5. With only the radiative loss of a perfect absorber with that gap, a film's efficiency would be 11.0%."]}, "run_times": {"this_property": ["HSE06 single point with band energies (64 atoms, 4 k-points, bands at 2 k-points): 38 s on 32 vCPUs (Intel Xeon).", "r²SCAN single point with independent-particle optics (64 atoms, 16 k-points, 455 bands, k·p interpolation between the k-points): 67 s on 16 vCPUs (AMD EPYC).", "r²SCAN single point with independent-particle optics (64 atoms, 16 k-points, 1 k-point for the optics, 108 empty bands): 33 s on 16 vCPUs (AMD EPYC).", "Together these used 47 vCPU-minutes."]}}